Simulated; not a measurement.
{"material": "amorphous MgO on 3C-SiC", "family": "amorphous insulators on silicon, germanium and other cubic channels", "design": {"channel": "3C-SiC", "host": "Mg", "guest": null, "share": 0.4, "nitrogen": 0}, "what": "one periodic stack of amorphous MgO and 3C-SiC(001), with two interfaces", "formula": "Mg52C60O72Si70", "method": "A stack is periodic, with two abrupt interfaces on 3C-SiC(001), and has no native oxide, interlayer, hydrogen or fixed charge. Both of the channel's faces end in Si. The insulator has just enough extra anions to take the electrons of the faces' cut bonds. The insulator was melted and quenched between the faces by the learned potential PET-MAD, with every mass set to 25 u, under restraints that keep the channel whole, its back bonds free of anions, the anions apart and the film unpolarised. Then r²SCAN relaxed it for up to about eight steps at one k-point, with the channel's inner planes held, and lined up the two sides by the potentials at their atoms. The insulator's edges are medians over 6 cells of the glass alone, which PET-MAD quenched and r²SCAN relaxed. They are from PBE0 with 1/ε∞ of exact exchange, in one snapshot of PET-MAD's zero-point and 300 K vibrations. The channel's edges are HSE06's at r²SCAN's lattice, with the valence edge raised as spin–orbit coupling raises r²SCAN's. The code is our DFT code, but for the channel's lattice and spin–orbit shift and the glass's ε∞, which are VASP's.", "check_against_measurements": {"summary": "This method failed its check, against internal photoemission from one group on 12 channels and photoemission from seven groups on silicon. Between channels, a change in the insulator's conduction edge over the channel's valence edge was 0.68 eV off (root mean square), where 0.5 was allowed and predicting no change gives 0.70. A change of insulator was 0.69 eV off for electrons, against 0.64, and 0.87 for holes, against 0.92. Without silica, both were about twice as far off as predicting no change. Against internal photoemission, the conduction edges of insulators other than silica lay 0.5 eV too low on silicon, on average, and 0.5 eV too high on germanium. Barriers for holes were 0.7 eV too high on average, and Al₂O₃'s and HfO₂'s on silicon 0.9 to 2.3 eV too high. Nine of the alloy channels weren't compared, SiGe among them. The channel's gap, which the barrier for electrons subtracts, is unchecked, as are the density, the permittivity and the bonds.", "properties": {}}, "caveats": ["The potential feels no long-range field, and it sets where the ions near the interface end up, and so the interface's dipole. Melting eight pairs again in r²SCAN moved their mean barriers by up to 0.7 eV, and the standard errors leave that out.", "A stack has a gap if r²SCAN gives it over 0.3 eV at its one k-point. The others are averaged in, and the mean is unsound if they are the majority.", "By our own rule, a cell is partly crystallised if its cations' strongest Bragg peak is over half a perfect crystal's. Glassy ones have 0.15 to 0.4 of it, and some lie between.", "The hybrid's gaps of these glasses can miss those of real films by about 2 eV either way. Silica's is 9.9 eV against a measured 8.9 (Afanas'ev and Stesmans, 2000)."], "this_stack": {"electron_barrier_ev": 2.645, "hole_barrier_ev": 0.794, "r2scan_gap_at_one_k_point_ev": 1.686}, "mean_of_all_stacks": {"electron_barrier_ev": 2.566, "hole_barrier_ev": 0.873, "percent_with_a_gap": 100.0}, "partly_crystallised": false, "strongest_bragg_peak_of_the_cations": 0.257, "mean_atom_of_the_channel_faces": {"bonds_to_insulator_anions": 2.15, "bonds_to_insulator_cations": 0.0, "bonds_along_the_face": 0.0, "share_with_under_four_bonds": 0.0}, "largest_force_left_ev_angstrom": 0.07, "quench_ps": 14.4, "structure_from_learned_potential": {"lattice_angstrom": [[8.708, 4.354, 0.0], [-4.354, 8.708, 0.0], [0.0, 0.0, 30.76]], "sites_fractional": [["Si", 0.9947, 0.9975, 0.4207], ["Si", 0.2987, 0.1109, 0.437], ["Si", 0.1646, 0.4045, 0.4321], ["Si", 0.5218, 0.5003, 0.4255], ["Si", 0.4301, 0.799, 0.4281], ["Si", 0.716, 0.9052, 0.4179], ["Si", 0.6028, 0.1981, 0.4181], ["Si", 0.8852, 0.2961, 0.4201], ["Si", 0.7984, 0.6013, 0.4171], ["Si", 0.0732, 0.7033, 0.4257], ["C", 0.245, 0.2569, 0.3965], ["C", 0.3491, 0.9484, 0.3963], ["C", 0.4545, 0.6468, 0.391], ["C", 0.5527, 0.3527, 0.3875], ["C", 0.6565, 0.0507, 0.3855], ["C", 0.752, 0.7514, 0.3848], ["C", 0.8471, 0.4478, 0.3861], ["C", 0.9453, 0.1496, 0.3876], ["C", 0.0453, 0.8485, 0.3875], ["C", 0.142, 0.5531, 0.3928], ["Si", 0.1023, 0.2016, 0.3552], ["Si", 0.203, 0.899, 0.3559], ["Si", 0.2986, 0.5996, 0.3559], ["Si", 0.3951, 0.3024, 0.3558], ["Si", 0.4962, 0.9993, 0.3548], ["Si", 0.5984, 0.6993, 0.3522], ["Si", 0.698, 0.3997, 0.3513], ["Si", 0.8018, 0.1005, 0.3509], ["Si", 0.9017, 0.8003, 0.351], ["Si", 0.0008, 0.5001, 0.353], ["C", 0.15, 0.05, 0.3185], ["C", 0.45, 0.15, 0.3185], ["C", 0.35, 0.45, 0.3185], ["C", 0.65, 0.55, 0.3185], ["C", 0.55, 0.85, 0.3185], ["C", 0.85, 0.95, 0.3185], ["C", 0.75, 0.25, 0.3185], ["C", 0.05, 0.35, 0.3185], ["C", 0.95, 0.65, 0.3185], ["C", 0.25, 0.75, 0.3185], ["Si", 0.0, 0.0, 0.2831], ["Si", 0.3, 0.1, 0.2831], ["Si", 0.2, 0.4, 0.2831], ["Si", 0.5, 0.5, 0.2831], ["Si", 0.4, 0.8, 0.2831], ["Si", 0.7, 0.9, 0.2831], ["Si", 0.6, 0.2, 0.2831], ["Si", 0.9, 0.3, 0.2831], ["Si", 0.8, 0.6, 0.2831], ["Si", 0.1, 0.7, 0.2831], ["C", 0.25, 0.25, 0.2477], ["C", 0.35, 0.95, 0.2477], ["C", 0.45, 0.65, 0.2477], ["C", 0.55, 0.35, 0.2477], ["C", 0.65, 0.05, 0.2477], ["C", 0.75, 0.75, 0.2477], ["C", 0.85, 0.45, 0.2477], ["C", 0.95, 0.15, 0.2477], ["C", 0.05, 0.85, 0.2477], ["C", 0.15, 0.55, 0.2477], ["Si", 0.1, 0.2, 0.2123], ["Si", 0.2, 0.9, 0.2123], ["Si", 0.3, 0.6, 0.2123], ["Si", 0.4, 0.3, 0.2123], ["Si", 0.5, 1.0, 0.2123], ["Si", 0.6, 0.7, 0.2123], ["Si", 0.7, 0.4, 0.2123], ["Si", 0.8, 0.1, 0.2123], ["Si", 0.9, 0.8, 0.2123], ["Si", 1.0, 0.5, 0.2123], ["C", 0.15, 0.05, 0.1769], ["C", 0.45, 0.15, 0.1769], ["C", 0.35, 0.45, 0.1769], ["C", 0.65, 0.55, 0.1769], ["C", 0.55, 0.85, 0.1769], ["C", 0.85, 0.95, 0.1769], ["C", 0.75, 0.25, 0.1769], ["C", 0.05, 0.35, 0.1769], ["C", 0.95, 0.65, 0.1769], ["C", 0.25, 0.75, 0.1769], ["Si", 0.0, 0.0, 0.1415], ["Si", 0.3, 0.1, 0.1415], ["Si", 0.2, 0.4, 0.1415], ["Si", 0.5, 0.5, 0.1415], ["Si", 0.4, 0.8, 0.1415], ["Si", 0.7, 0.9, 0.1415], ["Si", 0.6, 0.2, 0.1415], ["Si", 0.9, 0.3, 0.1415], ["Si", 0.8, 0.6, 0.1415], ["Si", 0.1, 0.7, 0.1415], ["C", 0.25, 0.25, 0.1062], ["C", 0.35, 0.95, 0.1062], ["C", 0.45, 0.65, 0.1062], ["C", 0.55, 0.35, 0.1062], ["C", 0.65, 0.05, 0.1062], ["C", 0.75, 0.75, 0.1062], ["C", 0.85, 0.45, 0.1062], ["C", 0.95, 0.15, 0.1062], ["C", 0.05, 0.85, 0.1062], ["C", 0.15, 0.55, 0.1062], ["Si", 0.0977, 0.2007, 0.0701], ["Si", 0.2013, 0.9047, 0.0687], ["Si", 0.3019, 0.6019, 0.0721], ["Si", 0.3974, 0.2987, 0.0715], ["Si", 0.4979, 0.9973, 0.0684], ["Si", 0.6019, 0.702, 0.0704], ["Si", 0.7007, 0.3983, 0.0721], ["Si", 0.8002, 0.099, 0.071], ["Si", 0.8989, 0.8035, 0.0713], ["Si", 0.9987, 0.5039, 0.0722], ["C", 0.1419, 0.0556, 0.0308], ["C", 0.4387, 0.1521, 0.0327], ["C", 0.3503, 0.4506, 0.037], ["C", 0.6532, 0.5456, 0.0366], ["C", 0.5568, 0.8487, 0.0313], ["C", 0.8496, 0.9515, 0.0359], ["C", 0.748, 0.2506, 0.0349], ["C", 0.0476, 0.3578, 0.0364], ["C", 0.9504, 0.6532, 0.0361], ["C", 0.2594, 0.7497, 0.0348], ["Si", 0.9808, 0.9954, 0.9935], ["Si", 0.2785, 0.1278, 0.9949], ["Si", 0.1952, 0.419, 0.0033], ["Si", 0.5052, 0.4871, 0.0039], ["Si", 0.4164, 0.7727, 0.9979], ["Si", 0.7203, 0.9056, 0.993], ["Si", 0.5943, 0.2009, 0.0018], ["Si", 0.899, 0.3099, 0.0018], ["Si", 0.8004, 0.6011, 0.0021], ["Si", 0.1039, 0.7026, 0.0037], ["O", 0.8525, 0.9472, 0.4471], ["Mg", 0.5136, 0.7327, 0.7647], ["O", 0.2678, 0.0354, 0.5745], ["Mg", 0.4959, 0.7232, 0.9053], ["O", 0.6072, 0.8888, 0.8899], ["O", 0.0519, 0.4955, 0.8671], ["Mg", 0.645, 0.3649, 0.4992], ["Mg", 0.4282, 0.0768, 0.5334], ["O", 0.3987, 0.8433, 0.9511], ["Mg", 0.4485, 0.8888, 0.692], ["Mg", 0.9479, 0.751, 0.5134], ["O", 0.8398, 0.0368, 0.8554], ["Mg", 0.6632, 0.9662, 0.8321], ["Mg", 0.356, 0.344, 0.5127], ["O", 0.0712, 0.8442, 0.9763], ["Mg", 0.9827, 0.3797, 0.5273], ["O", 0.5521, 0.3481, 0.9739], ["Mg", 0.2159, 0.8596, 0.9185], ["Mg", 0.1009, 0.4226, 0.6791], ["Mg", 0.7833, 0.2348, 0.8301], ["O", 0.4757, 0.1422, 0.4451], ["Mg", 0.6829, 0.8951, 0.5773], ["O", 0.6785, 0.7967, 0.7968], ["Mg", 0.3583, 0.5448, 0.8491], ["O", 0.1394, 0.085, 0.7144], ["Mg", 0.6935, 0.6274, 0.8371], ["O", 0.9509, 0.253, 0.7888], ["O", 0.606, 0.7646, 0.7106], ["O", 0.4004, 0.7278, 0.4743], ["Mg", 0.5797, 0.3543, 0.9009], ["O", 0.7504, 0.0745, 0.5952], ["Mg", 0.9387, 0.7072, 0.6525], ["Mg", 0.1395, 0.8646, 0.5858], ["Mg", 0.2721, 0.6442, 0.6713], ["O", 0.9606, 0.7847, 0.7117], ["O", 0.1895, 0.5386, 0.726], ["O", 0.6029, 0.1558, 0.8057], ["O", 0.4752, 0.4348, 0.4707], ["O", 0.4385, 0.5809, 0.645], ["O", 0.1498, 0.5603, 0.9764], ["O", 0.9242, 0.647, 0.4481], ["O", 0.2176, 0.4607, 0.4782], ["O", 0.2829, 0.364, 0.831], ["O", 0.4408, 0.5581, 0.7876], ["O", 0.2778, 0.844, 0.6576], ["Mg", 0.2496, 0.2184, 0.9057], ["Mg", 0.7395, 0.3999, 0.6704], ["Mg", 0.3985, 0.8547, 0.5968], ["O", 0.7833, 0.393, 0.5421], ["Mg", 0.2078, 0.2274, 0.5938], ["O", 0.2405, 0.2882, 0.9726], ["Mg", 0.2486, 0.6535, 0.5066], ["O", 0.0098, 0.5743, 0.5454], ["Mg", 0.4003, 0.1912, 0.8254], ["O", 0.2659, 0.723, 0.5657], ["O", 0.2842, 0.0588, 0.9469], ["O", 0.8522, 0.4573, 0.9741], ["O", 0.5291, 0.2487, 0.5355], ["O", 0.832, 0.667, 0.8801], ["O", 0.6643, 0.3545, 0.7285], ["O", 0.9262, 0.3526, 0.6985], ["Mg", 0.1283, 0.0668, 0.5186], ["Mg", 0.0822, 0.328, 0.8364], ["O", 0.5402, 0.5414, 0.8798], ["O", 0.9926, 0.8979, 0.6276], ["Mg", 0.9508, 0.163, 0.7273], ["O", 0.6697, 0.5602, 0.4479], ["O", 0.9521, 0.1761, 0.9736], ["O", 0.0898, 0.7763, 0.8045], ["O", 0.3571, 0.8616, 0.7566], ["Mg", 0.2745, 0.8363, 0.8176], ["Mg", 0.6055, 0.683, 0.6535], ["Mg", 0.6526, 0.0693, 0.6538], ["O", 0.0093, 0.9224, 0.5391], ["Mg", 0.0869, 0.6939, 0.7502], ["O", 0.253, 0.0383, 0.825], ["O", 0.3669, 0.2389, 0.7559], ["O", 0.4487, 0.2017, 0.8908], ["Mg", 0.5769, 0.766, 0.5065], ["O", 0.2504, 0.3078, 0.6513], ["O", 0.0981, 0.5866, 0.6421], ["Mg", 0.4264, 0.3973, 0.6237], ["O", 0.7779, 0.5897, 0.6355], ["O", 0.5152, 0.907, 0.5437], ["Mg", 0.8911, 0.1469, 0.9095], ["O", 0.7733, 0.3042, 0.8934], ["O", 0.0393, 0.2106, 0.5578], ["Mg", 0.2944, 0.4268, 0.7677], ["O", 0.07, 0.1866, 0.8822], ["Mg", 0.5744, 0.4126, 0.7798], ["Mg", 0.05, 0.0144, 0.8459], ["Mg", 0.7733, 0.8536, 0.7351], ["O", 0.1236, 0.0443, 0.4497], ["O", 0.488, 0.0818, 0.6919], ["O", 0.7501, 0.7347, 0.5385], ["Mg", 0.6038, 0.1592, 0.739], ["O", 0.8496, 0.9609, 0.9547], ["O", 0.741, 0.2542, 0.448], ["O", 0.1302, 0.7597, 0.4704], ["Mg", 0.3203, 0.1875, 0.6943], ["O", 0.4621, 0.6194, 0.9747], ["O", 0.5731, 0.8724, 0.6307], ["Mg", 0.8137, 0.5708, 0.5718], ["O", 0.7746, 0.0548, 0.7153], ["O", 0.2921, 0.3985, 0.5698], ["O", 0.319, 0.7371, 0.8715], ["Mg", 0.0281, 0.69, 0.8578], ["O", 0.6085, 0.3018, 0.6331], ["O", 0.7443, 0.4513, 0.8098], ["O", 0.0444, 0.8674, 0.8893], ["O", 0.6248, 0.0616, 0.9725], ["O", 0.5857, 0.859, 0.4473], ["O", 0.0094, 0.3427, 0.453], ["Mg", 0.4913, 0.0227, 0.9209], ["Mg", 0.9391, 0.0466, 0.5853], ["Mg", 0.8444, 0.3961, 0.757], ["O", 0.2874, 0.1574, 0.4904], ["Mg", 0.2668, 0.0462, 0.7623], ["O", 0.7473, 0.7368, 0.975], ["Mg", 0.1731, 0.5557, 0.5856], ["Mg", 0.6795, 0.2512, 0.5776], ["Mg", 0.8781, 0.4785, 0.8959], ["Mg", 0.0993, 0.9203, 0.6808], ["Mg", 0.8326, 0.8587, 0.8977]]}, "structure_after_r2scan": {"lattice_angstrom": [[8.708, 4.354, 0.0], [-4.354, 8.708, 0.0], [0.0, 0.0, 30.76]], "sites_fractional": [["Si", 0.9927, 0.9972, 0.4208], ["Si", 0.2995, 0.1028, 0.4373], ["Si", 0.1672, 0.3981, 0.4315], ["Si", 0.5239, 0.4974, 0.4286], ["Si", 0.4317, 0.7946, 0.4293], ["Si", 0.7147, 0.9055, 0.4185], ["Si", 0.6035, 0.1983, 0.4175], ["Si", 0.8861, 0.2959, 0.4203], ["Si", 0.7989, 0.603, 0.4179], ["Si", 0.076, 0.7009, 0.4265], ["C", 0.2447, 0.2523, 0.3964], ["C", 0.3496, 0.9443, 0.397], ["C", 0.4549, 0.6437, 0.3917], ["C", 0.5535, 0.3541, 0.3879], ["C", 0.6562, 0.0499, 0.3854], ["C", 0.7519, 0.752, 0.3851], ["C", 0.8467, 0.4486, 0.3867], ["C", 0.9447, 0.1495, 0.3874], ["C", 0.0454, 0.8472, 0.3881], ["C", 0.1425, 0.5505, 0.3929], ["Si", 0.1022, 0.2007, 0.3555], ["Si", 0.2027, 0.8978, 0.3565], ["Si", 0.2991, 0.5987, 0.3565], ["Si", 0.3953, 0.3019, 0.3565], ["Si", 0.4961, 0.9982, 0.3554], ["Si", 0.5982, 0.6984, 0.353], ["Si", 0.6981, 0.4005, 0.3518], ["Si", 0.8014, 0.1002, 0.3511], ["Si", 0.9017, 0.8001, 0.3515], ["Si", 0.0007, 0.5, 0.3535], ["C", 0.15, 0.05, 0.3185], ["C", 0.45, 0.15, 0.3185], ["C", 0.35, 0.45, 0.3185], ["C", 0.65, 0.55, 0.3185], ["C", 0.55, 0.85, 0.3185], ["C", 0.85, 0.95, 0.3185], ["C", 0.75, 0.25, 0.3185], ["C", 0.05, 0.35, 0.3185], ["C", 0.95, 0.65, 0.3185], ["C", 0.25, 0.75, 0.3185], ["Si", 0.0, 0.0, 0.2831], ["Si", 0.3, 0.1, 0.2831], ["Si", 0.2, 0.4, 0.2831], ["Si", 0.5, 0.5, 0.2831], ["Si", 0.4, 0.8, 0.2831], ["Si", 0.7, 0.9, 0.2831], ["Si", 0.6, 0.2, 0.2831], ["Si", 0.9, 0.3, 0.2831], ["Si", 0.8, 0.6, 0.2831], ["Si", 0.1, 0.7, 0.2831], ["C", 0.25, 0.25, 0.2477], ["C", 0.35, 0.95, 0.2477], ["C", 0.45, 0.65, 0.2477], ["C", 0.55, 0.35, 0.2477], ["C", 0.65, 0.05, 0.2477], ["C", 0.75, 0.75, 0.2477], ["C", 0.85, 0.45, 0.2477], ["C", 0.95, 0.15, 0.2477], ["C", 0.05, 0.85, 0.2477], ["C", 0.15, 0.55, 0.2477], ["Si", 0.1, 0.2, 0.2123], ["Si", 0.2, 0.9, 0.2123], ["Si", 0.3, 0.6, 0.2123], ["Si", 0.4, 0.3, 0.2123], ["Si", 0.5, 1.0, 0.2123], ["Si", 0.6, 0.7, 0.2123], ["Si", 0.7, 0.4, 0.2123], ["Si", 0.8, 0.1, 0.2123], ["Si", 0.9, 0.8, 0.2123], ["Si", 1.0, 0.5, 0.2123], ["C", 0.15, 0.05, 0.1769], ["C", 0.45, 0.15, 0.1769], ["C", 0.35, 0.45, 0.1769], ["C", 0.65, 0.55, 0.1769], ["C", 0.55, 0.85, 0.1769], ["C", 0.85, 0.95, 0.1769], ["C", 0.75, 0.25, 0.1769], ["C", 0.05, 0.35, 0.1769], ["C", 0.95, 0.65, 0.1769], ["C", 0.25, 0.75, 0.1769], ["Si", 0.0, 0.0, 0.1415], ["Si", 0.3, 0.1, 0.1415], ["Si", 0.2, 0.4, 0.1415], ["Si", 0.5, 0.5, 0.1415], ["Si", 0.4, 0.8, 0.1415], ["Si", 0.7, 0.9, 0.1415], ["Si", 0.6, 0.2, 0.1415], ["Si", 0.9, 0.3, 0.1415], ["Si", 0.8, 0.6, 0.1415], ["Si", 0.1, 0.7, 0.1415], ["C", 0.25, 0.25, 0.1062], ["C", 0.35, 0.95, 0.1062], ["C", 0.45, 0.65, 0.1062], ["C", 0.55, 0.35, 0.1062], ["C", 0.65, 0.05, 0.1062], ["C", 0.75, 0.75, 0.1062], ["C", 0.85, 0.45, 0.1062], ["C", 0.95, 0.15, 0.1062], ["C", 0.05, 0.85, 0.1062], ["C", 0.15, 0.55, 0.1062], ["Si", 0.0984, 0.1998, 0.0699], ["Si", 0.2017, 0.9042, 0.0686], ["Si", 0.3022, 0.6015, 0.0719], ["Si", 0.3978, 0.2976, 0.0712], ["Si", 0.4987, 0.9966, 0.0682], ["Si", 0.6019, 0.7018, 0.0702], ["Si", 0.7008, 0.398, 0.0721], ["Si", 0.8006, 0.098, 0.0707], ["Si", 0.8993, 0.8033, 0.071], ["Si", 0.9992, 0.5035, 0.072], ["C", 0.1431, 0.0537, 0.031], ["C", 0.4403, 0.1504, 0.0327], ["C", 0.3509, 0.4499, 0.0373], ["C", 0.6534, 0.5451, 0.037], ["C", 0.5584, 0.8483, 0.0319], ["C", 0.8508, 0.9507, 0.0356], ["C", 0.7485, 0.25, 0.0355], ["C", 0.0484, 0.3569, 0.0367], ["C", 0.9513, 0.6532, 0.0361], ["C", 0.2592, 0.7498, 0.0351], ["Si", 0.9832, 0.9949, 0.9936], ["Si", 0.2789, 0.1253, 0.9945], ["Si", 0.1963, 0.4174, 0.0034], ["Si", 0.5055, 0.4866, 0.0041], ["Si", 0.4172, 0.7741, 0.9988], ["Si", 0.7231, 0.9044, 0.9922], ["Si", 0.5963, 0.1994, 0.0021], ["Si", 0.8996, 0.308, 0.0027], ["Si", 0.8007, 0.6004, 0.0028], ["Si", 0.1057, 0.7017, 0.0033], ["O", 0.8507, 0.9495, 0.4471], ["Mg", 0.5045, 0.7105, 0.7686], ["O", 0.2634, 0.0216, 0.5753], ["Mg", 0.5042, 0.7141, 0.9082], ["O", 0.6178, 0.8793, 0.8936], ["O", 0.0523, 0.4644, 0.8854], ["Mg", 0.6463, 0.3348, 0.5028], ["Mg", 0.4299, 0.0394, 0.5396], ["O", 0.4021, 0.8469, 0.9527], ["Mg", 0.457, 0.857, 0.6893], ["Mg", 0.9564, 0.7253, 0.5172], ["O", 0.8413, 0.0246, 0.8573], ["Mg", 0.6634, 0.9521, 0.8344], ["Mg", 0.363, 0.3147, 0.5123], ["O", 0.0748, 0.8412, 0.9743], ["Mg", 0.9781, 0.3515, 0.5287], ["O", 0.5525, 0.3465, 0.9747], ["Mg", 0.2179, 0.8575, 0.9177], ["Mg", 0.1156, 0.393, 0.6805], ["Mg", 0.7826, 0.2216, 0.833], ["O", 0.4735, 0.1473, 0.4434], ["Mg", 0.6901, 0.865, 0.5805], ["O", 0.6746, 0.7808, 0.7997], ["Mg", 0.3507, 0.5415, 0.8498], ["O", 0.153, 0.0624, 0.7157], ["Mg", 0.6908, 0.6032, 0.8381], ["O", 0.96, 0.2287, 0.7938], ["O", 0.6043, 0.7316, 0.7149], ["O", 0.4084, 0.7169, 0.4749], ["Mg", 0.575, 0.3432, 0.9013], ["O", 0.7575, 0.0443, 0.5993], ["Mg", 0.958, 0.6781, 0.6569], ["Mg", 0.1613, 0.8469, 0.5891], ["Mg", 0.2854, 0.6072, 0.6679], ["O", 0.988, 0.7556, 0.7183], ["O", 0.2233, 0.5091, 0.7222], ["O", 0.6054, 0.1374, 0.8078], ["O", 0.4888, 0.4254, 0.4745], ["O", 0.4536, 0.5721, 0.6345], ["O", 0.1517, 0.559, 0.9774], ["O", 0.9257, 0.6478, 0.4488], ["O", 0.232, 0.4435, 0.4768], ["O", 0.2797, 0.3463, 0.8377], ["O", 0.4554, 0.5308, 0.7917], ["O", 0.2879, 0.8076, 0.6573], ["Mg", 0.2511, 0.2251, 0.9054], ["Mg", 0.7569, 0.367, 0.672], ["Mg", 0.4239, 0.7621, 0.6002], ["O", 0.7827, 0.3656, 0.5455], ["Mg", 0.2108, 0.2072, 0.5945], ["O", 0.2426, 0.2865, 0.9733], ["Mg", 0.2596, 0.6326, 0.5055], ["O", 0.0088, 0.5439, 0.5455], ["Mg", 0.3974, 0.1761, 0.8267], ["O", 0.2667, 0.6924, 0.5654], ["O", 0.2796, 0.0565, 0.9469], ["O", 0.8508, 0.4552, 0.9753], ["O", 0.5337, 0.2134, 0.5378], ["O", 0.8358, 0.6502, 0.8799], ["O", 0.6794, 0.3238, 0.7299], ["O", 0.9421, 0.3214, 0.7015], ["Mg", 0.1322, 0.0431, 0.5205], ["Mg", 0.0782, 0.3239, 0.8427], ["O", 0.5415, 0.5312, 0.8826], ["O", 0.006, 0.8694, 0.6311], ["Mg", 0.9634, 0.1343, 0.7302], ["O", 0.6694, 0.5677, 0.449], ["O", 0.9515, 0.1729, 0.9752], ["O", 0.1567, 0.6319, 0.8108], ["O", 0.3251, 0.8165, 0.759], ["Mg", 0.2476, 0.811, 0.8259], ["Mg", 0.624, 0.6499, 0.658], ["Mg", 0.6646, 0.0299, 0.6581], ["O", 0.018, 0.8957, 0.5422], ["Mg", 0.1506, 0.6756, 0.7506], ["O", 0.2491, 0.0176, 0.8239], ["O", 0.3751, 0.2243, 0.7598], ["O", 0.4506, 0.1883, 0.8918], ["Mg", 0.5899, 0.7433, 0.5059], ["O", 0.2678, 0.2855, 0.6515], ["O", 0.1078, 0.5523, 0.6417], ["Mg", 0.4367, 0.3754, 0.6203], ["O", 0.7946, 0.56, 0.6403], ["O", 0.5184, 0.8657, 0.5488], ["Mg", 0.8876, 0.1362, 0.9119], ["O", 0.7676, 0.2906, 0.8968], ["O", 0.0378, 0.1873, 0.5594], ["Mg", 0.2963, 0.4125, 0.773], ["O", 0.0699, 0.1724, 0.8863], ["Mg", 0.5803, 0.3826, 0.7797], ["Mg", 0.0485, 0.0253, 0.8453], ["Mg", 0.7786, 0.8216, 0.739], ["O", 0.1206, 0.0424, 0.4501], ["O", 0.495, 0.0482, 0.6979], ["O", 0.758, 0.7092, 0.5413], ["Mg", 0.6189, 0.1308, 0.7417], ["O", 0.8574, 0.9552, 0.9532], ["O", 0.7421, 0.2513, 0.448], ["O", 0.1407, 0.7464, 0.4712], ["Mg", 0.338, 0.1739, 0.697], ["O", 0.4629, 0.6202, 0.9755], ["O", 0.5892, 0.8383, 0.6353], ["Mg", 0.8193, 0.5435, 0.5748], ["O", 0.7851, 0.0221, 0.7184], ["O", 0.2968, 0.3737, 0.5687], ["O", 0.3305, 0.7323, 0.8772], ["Mg", 0.0352, 0.6453, 0.8609], ["O", 0.6151, 0.2821, 0.6353], ["O", 0.7503, 0.4273, 0.8111], ["O", 0.0643, 0.8446, 0.8757], ["O", 0.6315, 0.0597, 0.9732], ["O", 0.5858, 0.8601, 0.4487], ["O", 0.0109, 0.3401, 0.4532], ["Mg", 0.4942, 0.0136, 0.9217], ["Mg", 0.9477, 0.0174, 0.5882], ["Mg", 0.8574, 0.3718, 0.7594], ["O", 0.2964, 0.1263, 0.4919], ["Mg", 0.2818, 0.0182, 0.7622], ["O", 0.7486, 0.7348, 0.9751], ["Mg", 0.1711, 0.5269, 0.5836], ["Mg", 0.6842, 0.2197, 0.5806], ["Mg", 0.8677, 0.4652, 0.904], ["Mg", 0.1159, 0.8938, 0.6833], ["Mg", 0.8395, 0.8453, 0.895]]}, "definitions": "The barrier for holes is the channel's valence edge less the insulator's, and that for electrons is the insulator's conduction edge less the channel's. By our own rule, the glass's valence edge passes over one filled level for every 20 anions, which in oxides usually puts it 0.2 to 0.7 eV under the highest, and with nitrogen can put it further. Its conduction edge passes over up to as many empty levels that are spread over fewer than ten atoms.", "run_times": ["r²SCAN and HSE06 on the channel's crystal in our DFT code (8 atoms): 9 s on 16 vCPUs (AMD EPYC).", "melt, quench and vibrations of the glass with PET-MAD, 6 runs (132 atoms): 2,167 to 2,276 s each on 4 vCPUs (AMD EPYC).", "r²SCAN relaxation of the glass in our DFT code, 6 runs (132 atoms): 111 to 925 s each on 16 vCPUs (AMD EPYC, Intel Xeon).", "levels of the glass in our DFT code, once with HSE06 and twice with dielectric-dependent PBE0, 6 runs (132 atoms): 323 to 548 s each on 16 vCPUs (AMD EPYC).", "melt and quench of the insulator on the channel with PET-MAD, 10 runs (254 atoms): 900 to 1,434 s each on 16 vCPUs (AMD EPYC, Intel Xeon).", "r²SCAN relaxation of the stack in our DFT code, 10 runs (254 atoms): 75 to 150 s each on 16 vCPUs (AMD EPYC, Intel Xeon)."]}